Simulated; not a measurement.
{"formula": "La2NiPdCu", "space_group": "P2_1/m", "property": "Bader charges", "method": {"name": "r²SCAN, with Bader's analysis of the density", "program": "our DFT code", "known_error": "In our tests on over 100 crystals, our DFT code's and VASP's mean charges of an element differed by 0.01 e in the median, and by about 0.3 e at most, in perchlorates, where our DFT code's match a calculation with all the electrons."}, "notes": ["A Bader charge is not an oxidation state: in a salt it's usually smaller, and in an alloy it also counts how the atoms share the space.", "Our own script averages the atoms' charges, and gives any maximum of the density on a bond between two like atoms of a non-metal or metalloid to those atoms.", "Electrons between the atoms, as in an electride, count as an atom's unless the density has a maximum there."], "values": {"mean_charges_e": {"La": 1.3, "Ni": -0.89, "Pd": -1.3, "Cu": -0.4}, "mean_basin_volumes_Å3": {"La": 23.4, "Ni": 18.2, "Pd": 27.1, "Cu": 17.2}}, "structure": {"cell": {"a": 7.35, "b": 4.183, "c": 7.744, "beta": 113.42}, "sites": [["La", "2e", 0.0394, 0.25, 0.2101], ["La", "2e", 0.6262, 0.25, 0.3457], ["Ni", "2e", 0.0763, 0.25, 0.5907], ["Pd", "2e", 0.6746, 0.25, 0.8466], ["Cu", "2e", 0.3429, 0.25, 0.9309]], "relaxed_in": "r²SCAN", "starting_structure": "a calculated one from the Alexandria database"}, "ground_state": {"method": "r²SCAN", "program": "our DFT code", "energy_above_hull_meV_per_atom": 44, "magnetic_order": "none"}, "run_times": {"this_property": ["Our DFT code, r²SCAN single point with Bader charges (10 atoms, 420 k-points): 12 s on 16 vCPUs (AMD EPYC)."]}}